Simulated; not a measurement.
{"formula": "Mg2ZnO3", "space_group": "Cmc2_1", "property": "infrared spectrum", "method": {"name": "r²SCAN, from the harmonic vibrations at Γ and the Born charges", "program": "dft", "known_error": "In our tests of r²SCAN on 200 measured infrared and Raman lines of 41 crystals, half of the frequencies were within 1.6% and nine in ten within 7%, soft ones worst, but no intensity was compared with a measurement."}, "notes": ["By symmetry, the optical modes are 8A2, seen in Raman spectra alone; and 9A1 + 7B1 + 9B2, seen in both Raman and infrared spectra.", "Only a few kinds of bond are examined in naming a mode's motion, so it may also stretch others.", "The lines are at their harmonic, transverse frequencies. Stability away from Γ wasn't calculated. Intensities are areas, averaged over directions and for a mole of the formula as it's written. A relative one has the largest as 100, and is null where symmetry forbids the line. Brackets give the direction of the field that is absorbed. Only the main shares of the kinetic energy are given.", "The remaining notes are on the crystal's structure and ground state.", "The gap in r²SCAN is typically 20 to 30% too narrow, by our tests."], "caution": "The crystal's structure or ground state is in some doubt; see the notes after the results.", "values": {"infrared_active_lines": 25, "strongest_line_cm-1": 422, "its_intensity_km_per_mol": 670, "total_intensity_km_per_mol": 3014, "highest_polar_longitudinal_frequency_cm-1": 692, "lines": [{"frequency_cm-1": 133, "symmetry": "A2", "relative_intensity": null, "raman_active": true, "kinetic_energy": "Zn 69%, O 17%"}, {"frequency_cm-1": 134, "symmetry": "A1 (∥ c)", "relative_intensity": 0, "raman_active": true, "kinetic_energy": "Zn 65%, O 18%, Mg 17%"}, {"frequency_cm-1": 173, "symmetry": "B2 (∥ b)", "relative_intensity": 0, "raman_active": true, "kinetic_energy": "Zn 87%"}, {"frequency_cm-1": 191, "symmetry": "A1 (∥ c)", "relative_intensity": 2, "raman_active": true, "kinetic_energy": "Zn 51%, Mg 31%, O 18%"}, {"frequency_cm-1": 208, "symmetry": "B2 (∥ b)", "relative_intensity": 1, "raman_active": true, "kinetic_energy": "Zn 44%, Mg 35%, O 21%"}, {"frequency_cm-1": 221, "symmetry": "A2", "relative_intensity": null, "raman_active": true, "kinetic_energy": "Mg 53%, O 30%, Zn 17%"}, {"frequency_cm-1": 246, "symmetry": "B1 (∥ a)", "relative_intensity": 3, "raman_active": true, "kinetic_energy": "Zn 48%, Mg 33%, O 20%"}, {"frequency_cm-1": 276, "symmetry": "A2", "relative_intensity": null, "raman_active": true, "kinetic_energy": "Mg 72%, O 28%"}, {"frequency_cm-1": 281, "symmetry": "A1 (∥ c)", "relative_intensity": 0, "raman_active": true, "kinetic_energy": "Mg 45%, Zn 32%, O 23%"}, {"frequency_cm-1": 286, "symmetry": "B1 (∥ a)", "relative_intensity": 1, "raman_active": true, "kinetic_energy": "Mg 69%, O 23%"}, {"frequency_cm-1": 340, "symmetry": "B2 (∥ b)", "relative_intensity": 2, "raman_active": true, "kinetic_energy": "Mg 59%, O 28%"}, {"frequency_cm-1": 345, "symmetry": "A2", "relative_intensity": null, "raman_active": true, "kinetic_energy": "Mg 67%, O 25%"}, {"frequency_cm-1": 377, "symmetry": "B1 (∥ a)", "relative_intensity": 0, "raman_active": true, "kinetic_energy": "Mg 75%, O 25%"}, {"frequency_cm-1": 378, "symmetry": "A1 (∥ c)", "relative_intensity": 4, "raman_active": true, "kinetic_energy": "Mg 67%, O 31%"}, {"frequency_cm-1": 411, "symmetry": "B2 (∥ b)", "relative_intensity": 2, "raman_active": true, "kinetic_energy": "Mg 68%, O 23%"}, {"frequency_cm-1": 422, "symmetry": "A1 (∥ c)", "relative_intensity": 100, "raman_active": true, "kinetic_energy": "O 72%, Mg 23%", "motion": "stretches Zn–O"}, {"frequency_cm-1": 456, "symmetry": "B2 (∥ b)", "relative_intensity": 44, "raman_active": true, "kinetic_energy": "O 75%, Mg 21%", "motion": "stretches Zn–O"}, {"frequency_cm-1": 463, "symmetry": "A2", "relative_intensity": null, "raman_active": true, "kinetic_energy": "O 87%", "motion": "stretches Zn–O"}, {"frequency_cm-1": 474, "symmetry": "B1 (∥ a)", "relative_intensity": 51, "raman_active": true, "kinetic_energy": "O 79%, Mg 18%", "motion": "stretches Zn–O and Mg–O"}, {"frequency_cm-1": 481, "symmetry": "A1 (∥ c)", "relative_intensity": 33, "raman_active": true, "kinetic_energy": "O 75%, Mg 22%", "motion": "stretches Mg–O and Zn–O"}, {"frequency_cm-1": 501, "symmetry": "B2 (∥ b)", "relative_intensity": 51, "raman_active": true, "kinetic_energy": "O 65%, Mg 34%", "motion": "stretches Mg–O"}, {"frequency_cm-1": 507, "symmetry": "A1 (∥ c)", "relative_intensity": 13, "raman_active": true, "kinetic_energy": "O 68%, Mg 31%", "motion": "stretches Mg–O"}, {"frequency_cm-1": 508, "symmetry": "A2", "relative_intensity": null, "raman_active": true, "kinetic_energy": "O 64%, Mg 36%", "motion": "stretches Mg–O"}, {"frequency_cm-1": 511, "symmetry": "B1 (∥ a)", "relative_intensity": 71, "raman_active": true, "kinetic_energy": "O 64%, Mg 36%", "motion": "stretches Mg–O"}, {"frequency_cm-1": 526, "symmetry": "B2 (∥ b)", "relative_intensity": 10, "raman_active": true, "kinetic_energy": "O 88%", "motion": "stretches Mg–O"}, {"frequency_cm-1": 528, "symmetry": "A2", "relative_intensity": null, "raman_active": true, "kinetic_energy": "O 84%, Mg 16%", "motion": "stretches Mg–O"}, {"frequency_cm-1": 530, "symmetry": "B1 (∥ a)", "relative_intensity": 0, "raman_active": true, "kinetic_energy": "O 84%, Mg 16%", "motion": "stretches Mg–O"}, {"frequency_cm-1": 533, "symmetry": "A1 (∥ c)", "relative_intensity": 4, "raman_active": true, "kinetic_energy": "O 86%", "motion": "stretches Zn–O and Mg–O"}, {"frequency_cm-1": 542, "symmetry": "B2 (∥ b)", "relative_intensity": 8, "raman_active": true, "kinetic_energy": "O 93%"}, {"frequency_cm-1": 544, "symmetry": "B2 (∥ b)", "relative_intensity": 27, "raman_active": true, "kinetic_energy": "O 70%, Mg 30%", "motion": "stretches Mg–O"}, {"frequency_cm-1": 549, "symmetry": "A2", "relative_intensity": null, "raman_active": true, "kinetic_energy": "O 66%, Mg 34%", "motion": "stretches Mg–O"}, {"frequency_cm-1": 555, "symmetry": "A1 (∥ c)", "relative_intensity": 0, "raman_active": true, "kinetic_energy": "O 79%, Mg 21%", "motion": "stretches Mg–O"}, {"frequency_cm-1": 561, "symmetry": "B1 (∥ a)", "relative_intensity": 20, "raman_active": true, "kinetic_energy": "O 76%, Mg 24%", "motion": "stretches Mg–O"}]}, "structure": {"cell": {"a": 9.781, "b": 5.645, "c": 5.131}, "sites": [["Mg", "8b", 0.1663, 0.168, 0], ["Zn", "4a", 0, 0.3324, 0.4979], ["O", "4a", 0, 0.3329, 0.8865], ["O", "8b", 0.1677, 0.1648, 0.3856]], "relaxed_in": "r²SCAN", "starting_structure": "a calculated one from the Alexandria database"}, "ground_state": {"method": "r²SCAN", "program": "dft", "energy_above_hull_meV_per_atom": 72, "magnetic_order": "none"}, "notes_on_the_results": {"notes": ["The Born charges, as means over directions and each element's atoms, are 1.87 for Mg, 1.97 for Zn and −1.90 for O.", "The remaining notes are on the crystal's structure and ground state.", "Another structure of this formula, one from the Materials Project in space group P-3m1, lies 38 meV per atom below the crystal."]}, "run_times": {"this_property": ["r²SCAN DFPT Γ-point phonons, permittivity and Born charges with their ground state (12 atoms, 72 k-points, further k-points of its own for the field's response): 24 s on 16 vCPUs (AMD EPYC)."]}}